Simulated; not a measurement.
{"formula": "Sc8MgC4", "space_group": "C2/m", "property": "plasma frequency and Fermi velocity", "method": {"name": "r²SCAN", "program": "The DFT code and BoltzTraP2 26.3.1", "known_error": "In our tests on 28 metals, its plasma frequencies missed the measured ones by 13% in the median and were mostly too high, most of all in the magnets Fe and FeSn, at 1.7 and 2.6 times the measured."}, "notes": ["BoltzTraP2 interpolated the bands from 678 irreducible k-points. The sums over the Fermi surface are at 300 K, without spin–orbit coupling. The plasma frequency is Drude's, unscreened. All electrons are taken to have one mean free path λ, which isn't calculated. Correlations that make electrons heavier are left out.", "These are the figures of the magnetic order that is given, and can change much with that order."], "caution": "The crystal's structure or ground state is in some doubt; see the notes after the results.", "structure": {"cell": {"a": 16.43, "b": 3.357, "c": 11.294, "beta": 132.27}, "sites": [["Sc", "4i", 0.0417, 0, 0.7269], ["Sc", "4i", 0.2953, 0, 0.9369], ["Sc", "4i", 0.3368, 0, 0.6544], ["Sc", "4i", 0.3605, 0, 0.4026], ["Mg", "2a", 0, 0, 0], ["C", "4i", 0.1483, 0, 0.4667], ["C", "4i", 0.3341, 0, 0.1744]], "relaxed_in": "r²SCAN", "starting_structure": "a calculated one from the Alexandria database"}, "values": {"plasma_frequency_eV": 1.71, "rms_fermi_velocity_1e5_m_per_s": 1.83, "resistivity_times_mean_free_path_1e-16_ohm_m2": 34.5, "lowest_plasma_frequency_eV": 1.13, "highest_plasma_frequency_eV": 2.45, "resistivity_times_mean_free_path_along_best_axis_1e-16_ohm_m2": 18.2, "resistivity_times_mean_free_path_along_worst_axis_1e-16_ohm_m2": 63.8, "spin_polarisation_of_current_percent": 28}, "ground_state": {"method": "r²SCAN", "program": "dft", "energy_above_hull_meV_per_atom": 35, "magnetic_order": "ferromagnetic", "kind_of_order_is_decided_in_this_method": false}, "notes_on_the_results": {"notes": ["The plasma frequency is 2.45 eV along b, 1.20 at 10° from the normal to the ab plane and 1.13 at 10° from a, with a root mean square of 1.71.", "The resistivity times λ is 18.2 × 10⁻¹⁶ Ω m² along b, 61.2 at 9° from the normal to the bc plane and 63.8 at 9° from c, with a harmonic mean of 34.5.", "The mean plasma frequency is 1.37 eV for the majority spin and 1.02 eV for the minority spin, which add in squares. In these sums the two spins have 0.33 and 0.26 states per eV and atom, with root-mean-square velocities of 1.96 and 1.65 × 10⁵ m/s. With one relaxation time, the current's spin polarisation is 28%, in favour of the majority spin.", "The remaining notes are on the crystal's structure and ground state.", "The magnetic order is undecided, since the lowest states are too close to rank with confidence. DFT often gives a metal weak moments that the real one lacks, so this one's may not be real."]}, "run_times": {"this_property": ["r²SCAN single point with band energies, 5 runs (13 atoms, 375 k-points, spin-polarised): from 57 s (bands at 95 k-points) to 1.8 min (bands at 678 k-points) on 16 vCPUs (AMD EPYC), summing to 6.6 min.", "BoltzTraP2, band interpolation and Boltzmann transport, 3 runs (13 atoms): from 5 s (17 bands, 95 irreducible k-points) to 8 s (19 bands, 678 irreducible k-points) on 4 vCPUs (AMD EPYC), summing to 19 s.", "Together these used 1.8 vCPU-hours."]}}